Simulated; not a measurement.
{"material": "La2PdO4", "space_group": "I4/mmm (139)", "method": "Plane-wave PAW DFT in our DFT code, on a perfect, fully ordered crystal, which may really be disordered, or stable only at another pressure or temperature. The main method, r²SCAN, relaxed it at 0 K within its space group, and searched its primitive cell for a lower electronic or magnetic state. Its Fermi surface is in r²SCAN, PBEsol, LAK (the meta-GGA of Lebeda, Aschebrock and Kümmel), HSE06 and r²SCAN with spin–orbit coupling, all from that structure and any moments, with no further search. Spin–orbit coupling is left out unless it's named. The interpolated bands were cut into sheets at a row of energies, for a thermal mean at 295 K, and Chambers's formula was summed over the electrons' semiclassical orbits on them, without magnetic breakdown. Except in any section on phonons, the scattering isn't calculated. Every state is assumed to have either the same mean free path λ or the same relaxation time, whose size then cancels from the weak-field Hall coefficient. The Hall tensors for assumed scattering in r²SCAN, PBEsol, LAK and r²SCAN with spin–orbit coupling, at 295 and 0 K, and any bands' parts of them, come instead from further runs, in which our own code summed the weak-field limit of Chambers's formula over the sheets' triangles, with no orbits. Those sheets were cut at the usual accuracy. In PBEsol and r²SCAN with spin–orbit coupling that sum took a denser row of energies, since its terms change sharply with energy.", "definitions": "The Hall tensor R is that of E = (R B) × J, and is negative for electrons. Its mean is a third of its trace. The Hall density is 1/|eR|, from that mean, and counts the carriers only for a single round pocket. ρλ is the resistivity times an equal path, and its mean is that of the mean conductivity. The Hall mobility is the size of the mean R over the mean resistivity, so in an anisotropic metal it mixes directions. It's left out where the anisotropy is extreme, or puts it above the mobility for every choice of axes. The ballistic conductance is per area of the named plane. x lies along a, y in the plane of a and b, and z at right angles to both.", "tests": "Our tests, as shares of a Hall tensor's largest component (or of 0.5e-10 m³/C, if that is more), for assumed scattering: in the main method, finer meshes and sheets moved about 4,000 metals' tensors at 0 K by a median 0.3%, about one in 100 by over 10%, and the worst by 56%. Our own sum over the triangles stands in for the orbits where the usual sheets failed, where ρλ differs over tenfold between directions, or where the tensors at 0 and 295 K lie very far apart. In PBEsol, VASP with BoltzTraP2 repeated 131 cells of up to 8 atoms within a median 2.5% for equal paths and 5% for equal times, though a tenth were over about 20% off, and the worst 73%. The finer settings moved the mean transverse magnetoresistance at 100 T nm by a median 0.3% of itself and up to 20%, where it's over 0.001%. HSE06's k-mesh is twice as coarse as the others', and neither it nor the phonons' meshes were tested.", "lab_check": "Our Hall coefficients missed their lab check, which was fixed beforehand for equal paths. In 15 nonmagnetic compounds at room temperature, two of them silicides and none an aluminide, the main method's differed from the measured ones by a median 59%, with one sign wrong, and 5 of 14 elements' signs were wrong too. For equal times the compounds' differed by 57%, with no sign wrong. With the phonons' own scattering they differed by 39%, with no sign wrong, in the 14 that gave a value. Most of the measurements are of films or were read off figures, and three doubtful ones were left out. Other studies of three of our worst misses, which we looked for only afterwards, differ from those used by up to tenfold and lie nearer to ours, so these figures may overstate our errors up to twofold.", "doubts": ["Some of these results are doubtful; see the notes after them."], "with_the_phonons'_scattering": "Its phonons weren't calculated, so its stability is unchecked too.", "Hall_coefficient_at_295_K_for_assumed_scattering_1e-10_m3_C": {"r²SCAN": {"equal_mean_free_paths": {"field along a": 37.0, "field along c": 3.44, "mean": 25.8}, "equal_relaxation_times": {"field along a": 3.58, "field along c": -34.2, "mean": -9.02}}, "PBEsol": {"equal_mean_free_paths": {"field along a": 20.2, "field along c": 2.58, "mean": 14.3}, "equal_relaxation_times": {"field along a": 1.78, "field along c": -16.1, "mean": -4.16}}, "LAK": {"equal_mean_free_paths": {"field along a": 62.6, "field along c": -3.27, "mean": 40.7}, "equal_relaxation_times": {"field along a": 2.0, "field along c": -58.3, "mean": -18.1}}, "r²SCAN with spin–orbit coupling": {"equal_mean_free_paths": {"field along a": 25.8, "field along c": -3.15, "mean": 16.1}, "equal_relaxation_times": {"field along a": -0.248, "field along c": -35.7, "mean": -12.1}}}, "no_result": {"HSE06": "It has a gap, or at least no Fermi surface that could be resolved at 0 K."}, "its_mean_for_equal_paths": {"sign": "All 4 methods with a value have it positive, though they share that assumption.", "range_across_methods_1e-10_m3_C": 26.4, "as_percent_of_their_mean_size": 110.0, "equal_times_give_the_opposite_sign_in": ["r²SCAN", "PBEsol", "LAK", "r²SCAN with spin–orbit coupling"]}, "by_band_in_r²SCAN_for_equal_paths": {"about": "The bands near the Fermi level, upwards in energy, but for those with next to no part. Two that a screw axis sticks together on a face of the zone count as one.", "bands": [{"percent_of_the_conductivity": 1.1, "part_of_the_mean_Hall_coefficient_1e-10_m3_C": 1.91}, {"percent_of_the_conductivity": 6.9, "part_of_the_mean_Hall_coefficient_1e-10_m3_C": 4.46}, {"percent_of_the_conductivity": 53.3, "part_of_the_mean_Hall_coefficient_1e-10_m3_C": 22.2}, {"percent_of_the_conductivity": 38.6, "part_of_the_mean_Hall_coefficient_1e-10_m3_C": -2.75}]}, "magnetoresistance": {"about": "The rise of the resistivity in a field, in % and to no finer than 0.001, for equal paths. It depends only on the field times the path. A mean is over fields and currents along x, y and z. These values have no lab check.", "transverse_mean": {"r²SCAN": {"100 T nm": 1.4, "1000 T nm": 42.0}, "PBEsol": {"100 T nm": 1.3, "1000 T nm": 34.0}, "LAK": {"100 T nm": 1.4, "1000 T nm": 41.0}, "r²SCAN with spin–orbit coupling": {"100 T nm": 0.77, "1000 T nm": 33.0}}, "longitudinal_mean": {"r²SCAN": {"100 T nm": 0.77, "1000 T nm": 8.0}, "PBEsol": {"100 T nm": 1.2, "1000 T nm": 13.0}, "LAK": {"100 T nm": 0.99, "1000 T nm": 9.3}, "r²SCAN with spin–orbit coupling": {"100 T nm": 0.64, "1000 T nm": 11.0}}, "in_r²SCAN_at_100_T_nm": {"field along x": {"current along x": 0.024, "current along y": 0.051, "current along z": 1.8}, "field along y": {"current along x": 0.051, "current along y": 0.024, "current along z": 1.8}, "field along z": {"current along x": 2.4, "current along y": 2.4, "current along z": 2.3}}}, "Fermi_surface": {"r²SCAN": {"rho_lambda_1e-16_ohm_m2": {"along a": 29.6, "along c": 7310.0, "mean": 44.4}, "mean_speed_1e5_m_s": 3.86, "ballistic_conductance_1e15_S_m2": {"(001)": 0.00848, "(100)": 0.206, "(110)": 0.219, "(101)": 0.196, "(111)": 0.214}}, "PBEsol": {"rho_lambda_1e-16_ohm_m2": {"along a": 21.7, "along c": 6790.0, "mean": 32.5}, "mean_speed_1e5_m_s": 3.68, "ballistic_conductance_1e15_S_m2": {"(001)": 0.0107, "(100)": 0.285, "(110)": 0.294, "(101)": 0.271, "(111)": 0.286}}, "LAK": {"rho_lambda_1e-16_ohm_m2": {"along a": 40.3, "along c": 8940.0, "mean": 60.3}, "mean_speed_1e5_m_s": 3.95, "ballistic_conductance_1e15_S_m2": {"(001)": 0.00605, "(100)": 0.149, "(110)": 0.164, "(101)": 0.142, "(111)": 0.16}}, "r²SCAN with spin–orbit coupling": {"rho_lambda_1e-16_ohm_m2": {"along a": 32.7, "along c": 17900.0, "mean": 49.1}, "mean_speed_1e5_m_s": 4.19, "ballistic_conductance_1e15_S_m2": {"(001)": 0.0049, "(100)": 0.194, "(110)": 0.191, "(101)": 0.185, "(111)": 0.186}}}, "at_0_K": {"Hall_coefficient_1e-10_m3_C": {"r²SCAN": {"equal_mean_free_paths": {"field along a": 41.6, "field along c": 17.4, "mean": 33.5}, "equal_relaxation_times": {"field along a": 8.99, "field along c": -35.6, "mean": -5.86}}, "LAK": {"equal_mean_free_paths": {"field along a": 70.9, "field along c": 20.4, "mean": 54.0}, "equal_relaxation_times": {"field along a": 11.2, "field along c": -61.4, "mean": -13.0}}, "HSE06": "It has a gap, or at least no Fermi surface that could be resolved at 0 K.", "r²SCAN with spin–orbit coupling": {"equal_mean_free_paths": {"field along a": 23.3, "field along c": -0.008, "mean": 15.6}, "equal_relaxation_times": {"field along a": -1.6, "field along c": -39.7, "mean": -14.3}}}, "largest_change_of_a_component_with_finer_meshes_and_sheets_in_r²SCAN": {"equal_mean_free_paths": {"1e-10_m3_C": 0.32, "percent_of_the_largest_component": 0.8}, "equal_relaxation_times": {"1e-10_m3_C": 0.11, "percent_of_the_largest_component": 0.3}}}, "copper_calculated_likewise": {"Hall_coefficient_at_295_K_1e-10_m3_C": {"with_the_phonons'_scattering": {"r²SCAN": -0.399, "PBEsol": -0.389, "RPBE": -0.477}, "equal_mean_free_paths": {"r²SCAN": -0.357, "PBEsol": -0.358, "LAK": -0.35, "HSE06": -0.375}, "equal_relaxation_times": {"r²SCAN": -0.452, "PBEsol": -0.453, "LAK": -0.444, "HSE06": -0.472}}, "transverse_magnetoresistance_at_100_T_nm_percent": {"r²SCAN": 0.027, "PBEsol": 0.027, "LAK": 0.027, "HSE06": 0.028}}, "structure_in_r²SCAN": {"conventional_cell": {"lengths_A": [4.0654, 4.0654, 12.5833], "angles_deg": [90.0, 90.0, 90.0]}, "primitive_vectors_A": [[-2.0327, 2.0327, 6.2917], [2.0327, -2.0327, 6.2917], [2.0327, 2.0327, -6.2917]], "fractional_sites": [["La", 0.3493, 0.3493, 0.0], ["La", 0.6507, 0.6507, 0.0], ["Pd", 0.0, 0.0, 0.0], ["O", 0.5, 0.0, 0.5], ["O", 0.0, 0.5, 0.5], ["O", 0.75, 0.25, 0.5], ["O", 0.25, 0.75, 0.5]]}, "notes_on_the_results": {"doubts": ["It has a gap, or nearly one, in HSE06, so it may be no metal. A hybrid's coarse mesh can open a false gap.", "The mean Hall coefficient's sign depends on the scattering: r²SCAN's for equal paths is the opposite of that for equal times, and so may be wrong.", "In r²SCAN its ρλ differs 250-fold between directions, so a polycrystal's Hall coefficient can lie far from this mean.", "In r²SCAN, PBEsol, LAK and r²SCAN with spin–orbit coupling it conducts so poorly in some direction that the Hall components with the current or the Hall voltage along it, and so their mean, may be numerically unsure.", "In r²SCAN and LAK the Hall tensor's terms change sharply with energy, which our row of energies may not resolve, so at 295 K it may be 10% off or more."]}, "run_times": ["r²SCAN relaxation of the crystal, with a search for lower electronic states, in our DFT code (7 atoms): 660 s on 32 vCPUs (Intel Xeon).", "r²SCAN Fermi sheets at 295 K, with their orbits in a magnetic field, in our DFT code (7 atoms): 181 s on 16 vCPUs (Intel Xeon).", "r²SCAN Fermi sheets at 0 K, with their orbits in a magnetic field, in our DFT code, 2 runs (7 atoms): 105 to 127 s each on 16 vCPUs (Intel Xeon).", "PBEsol Fermi sheets at 295 K, with their orbits in a magnetic field, in our DFT code (7 atoms): 66 s on 16 vCPUs (AMD EPYC).", "LAK Fermi sheets at 295 K, with their orbits in a magnetic field, in our DFT code (7 atoms): 64 s on 16 vCPUs (AMD EPYC).", "LAK Fermi sheets at 0 K, with their orbits in a magnetic field, in our DFT code (7 atoms): 26 s on 16 vCPUs (AMD EPYC).", "HSE06 Fermi sheets at 295 K, with their orbits in a magnetic field, in our DFT code (7 atoms): 289 s on 16 vCPUs (Intel Xeon).", "HSE06 Fermi sheets at 0 K, with their orbits in a magnetic field, in our DFT code (7 atoms): 301 s on 16 vCPUs (Intel Xeon).", "r²SCAN with spin–orbit coupling Fermi sheets at 295 K, with their orbits in a magnetic field, in our DFT code (7 atoms): 217 s on 16 vCPUs (Intel Xeon).", "r²SCAN with spin–orbit coupling Fermi sheets at 0 K, with their orbits in a magnetic field, in our DFT code (7 atoms): 91 s on 16 vCPUs (AMD EPYC).", "r²SCAN Fermi sheets at 295 K, for the sum over their triangles, in our DFT code (7 atoms): 224 s on 16 vCPUs (Intel Xeon).", "PBEsol Fermi sheets at 295 K, for the sum over their triangles, in our DFT code, 2 runs (7 atoms): 158 to 305 s each on 16 vCPUs (Intel Xeon).", "LAK Fermi sheets at 295 K, for the sum over their triangles, in our DFT code (7 atoms): 137 s on 16 vCPUs (AMD EPYC).", "r²SCAN with spin–orbit coupling Fermi sheets at 295 K, for the sum over their triangles, in our DFT code, 2 runs (7 atoms): 549 to 689 s each on 16 vCPUs (AMD EPYC, Intel Xeon).", "r²SCAN Fermi sheets at 0 K, for the sum over their triangles, in our DFT code (7 atoms): 195 s on 16 vCPUs (Intel Xeon)."]}